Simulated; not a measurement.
{"formula": "LaAuSn", "space_group": "F-43m", "property": "electronic permittivity and Born charges", "method": {"name": "HSE06 perturbation theory, with the ions held, on the structure from r²SCAN", "program": "dft", "known_error": "In our tests of HSE06 on 19 crystals without moments, the electronic permittivity was typically 2% from the measured one, and at worst 35% too low."}, "notes": ["The indices and the reflectance, at normal incidence, hold well below the gap and above the vibrations, and the polarisability is by Clausius and Mossotti's relation.", "The structure's stability wasn't tested in HSE06.", "The remaining notes are on the crystal's structure and ground state.", "The ground state's two gaps alone don't show whether spin–orbit coupling has inverted the bands.", "In an intermetallic compound, boride, carbide or silicide of a transition metal, the gap in r²SCAN can be too wide as well as too narrow.", "With spin–orbit coupling a gap in r²SCAN is usually too narrow, unless the bands are inverted, so it needn't be nearer the real one than the gap without."], "caution": "Some of these results are doubtful; see the notes after them.", "values": {"electronic_permittivity": 22.7, "refractive_index": 4.77, "principal_refractive_indices": [4.769, 4.769, 4.769], "birefringence": 0.0, "reflectance_below_the_gap": 0.427, "electronic_polarisability_Å3_per_formula_unit": 17.7, "electronic_permittivity_tensor": [[22.7, 0, 0], [0, 22.7, 0], [0, 0, 22.7]], "born_charges_e": [{"site": "La", "mean": 1.31}, {"site": "Au", "mean": -0.61}, {"site": "Sn", "mean": -0.7}]}, "structure": {"cell": {"a": 6.967}, "sites": [["La", "4a", 0, 0, 0], ["Au", "4c", 0.25, 0.25, 0.25], ["Sn", "4b", 0.5, 0.5, 0.5]], "relaxed_in": "r²SCAN", "starting_structure": "a calculated one from the Open Quantum Materials Database"}, "ground_state": {"method": "r²SCAN", "program": "dft", "energy_above_hull_meV_per_atom": 0, "magnetic_order": "none"}, "notes_on_the_results": {"notes": ["Where the gap without exact exchange is narrow or closed, as it is here, HSE06's electronic permittivity can be far off.", "Spin–orbit coupling more than halves the gap in r²SCAN, so these values, which leave it out, may be far off."]}, "run_times": {"this_property": ["HSE06 single point (3 atoms, 5×5×5 k-mesh): 8 s on 16 vCPUs (AMD EPYC).", "HSE06 DFPT permittivity and Born charges with their ground state (3 atoms, 5×5×5 k-mesh, 8×8×8 non-uniform k-mesh for the field's response in a reduced basis, 3×3×3 k-mesh for the exact exchange in that response): 1.9 min on 16 vCPUs (AMD EPYC).", "Together these used 32 vCPU-minutes."]}}